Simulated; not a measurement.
{"formula": "ScSiSe3", "space_group": "R-3", "property": "point defect", "of": {"defect": "interstitial H"}, "method": {"name": "r²SCAN+rVV10 supercell at one k-point, searched from several starting structures in PBEsol, corrected for its size, and set against HSE06's band edges", "program": "VASP 6.6.1, with our DFT code for the band edges and the permittivity, and pydefect 0.10.1 for the correction", "known_error": "Hydrogen's levels were 0.07 eV from measured ones on average in eight semiconductors; formation energies were 0.5 eV off for Schottky and Frenkel pairs, nearly all in halides, and a like calculation of neutral oxygen vacancies was 0.8 eV off."}, "notes": ["Charges from +1 to −1 were calculated, in a supercell of 50 atoms whose images lie 10.0 Å apart. There, at one mean-value k-point, away from Γ, VASP relaxed twelve defect structures with PBEsol, and then, with r²SCAN+rVV10, the best at each charge that the defect held. A relaxation stops, often at its first step in the second functional, once it is predicted to gain under 4 meV more in the first or 8 meV in the second, and that gain is counted. One that runs out of steps may have up to 50 meV left. The size correction (after Kumagai and Oba) uses a static permittivity of 5.7 to 14.7 by axis.", "H₂ is taken as no richer than at 1000 K and 1 bar, and all else is at 0 K.", "Only its likeliest places were calculated, so a lower one may have been missed. Only the nearest neighbours are listed, so longer bonds may be left out.", "The remaining notes are on the crystal's structure and ground state.", "The gap in r²SCAN+rVV10 is typically 20 to 30% too narrow, by our tests."], "structure": {"cell": {"a": 6.492, "c": 19.977}, "sites": [["Sc", "6c", 0, 0, 0.1664], ["Si", "6c", 0, 0, 0.4437], ["Se", "18f", -0.0004, 0.34, 0.5857]], "relaxed_in": "r²SCAN+rVV10", "starting_structure": "a guess, made by putting other elements into another crystal's structure, and relaxing or resizing it with learned potentials"}, "values": {"host_band_gap_eV": 2.03, "stable_charges": [1, -1], "transition_levels": [{"charges": "+1/-1", "above_valence_band_eV": 1.26, "below_conduction_band_eV": 0.78}], "formation_energy_with_fermi_level_at_valence_band_top_eV": {"+1": 0.36, "0": 1.96, "-1": 2.88}, "formation_energy_with_fermi_level_in_mid_gap_eV": 1.38, "growth_for_these_energies": {"favours_the_defect": "most", "chemical_potentials_from_elements_at_0_K_eV": {"H": -0.71}, "in_equilibrium_with": ["H₂ gas at 1000 K and 1 bar"]}, "capture_of_a_carrier": {"charge_before": 0, "captures": "electron", "zero_phonon_line_eV": 1.11, "relaxation_energy_eV": 0.34, "mean_phonon_energy_meV": 58, "huang_rhys_factor": 5.8, "classical_barrier_to_nonradiative_capture_eV": 0.45, "emission_peak_if_radiative_eV": 0.78, "emission_width_at_300_K_eV": 0.37}}, "ground_state": {"method": "r²SCAN+rVV10", "program": "our DFT code", "energy_above_hull_meV_per_atom": 0, "magnetic_order": "none"}, "notes_on_the_results": {"notes": ["Aligned by the mean electrostatic potential, HSE06's valence-band top lies 0.28 eV below r²SCAN+rVV10's, and its conduction-band bottom 0.29 eV above r²SCAN+rVV10's, whose gap is 1.47 eV with the supercell's settings. Unless it is said below, a deep level stays put while those edges move, so its depth changes by that edge's shift.", "The level (+1/−1) takes more than one electron at once (negative U), and there the charge 0 lies 0.34 eV higher.", "At a charge of +1, it has 1 Se at 1.49 Å. At a charge of −1, it has 1 Si at 1.46 Å.", "At a charge of 0 the defect can capture an electron from the conduction-band bottom, which frees 1.11 eV. The atoms then move, by 1.6 amu^½ Å in mass-weighted distance, and give 0.34 eV to phonons, so the emission peaks at 0.78 eV. Of that relaxation, 0.07 eV is the correction for the cell's size, mostly for the ions' polarisation beyond it. The motion and its forces are only those within the cell. By the forces that set off that motion, the phonons' mean energy is 58 meV, and so the Huang–Rhys factor is 5.8. That makes the band 0.33 eV wide at half its height in the cold, and 0.37 eV at 300 K. The two states' parabolas cross 0.45 eV up, which is the classical barrier to capture without light. Any error in HSE06's gap passes into these energies. This capture is at the level (0/−1), 0.92 eV above the valence-band top and 1.11 eV below the conduction-band bottom. That isn't among the levels above, since the state at a charge of 0 misses being stable by 0.34 eV where it comes nearest. In that state, with one unpaired electron and 61% of the atoms' spin on one Si and three Se, it has 1 Si at 1.45 Å. Stiff modes rule the phonons' mean energy, so the Huang–Rhys factor is a lower bound. In our tests in GaN, this method's emission peaks were 0.15 to 0.9 eV too low."]}, "run_times": {"this_property": ["Our DFT code, r²SCAN single point, 2 runs (10 atoms): 7 s (50 k-points) and 13 s (196 k-points) on 4 vCPUs (AMD EPYC).", "Our DFT code, r²SCAN single point with band energies, 4 runs (10 atoms): from 7 s (98 k-points, bands at 4 k-points) to 16 s (50 k-points, bands at 65 k-points) on 4 vCPUs (AMD EPYC), summing to 48 s.", "Our DFT code, HSE06 single point with band energies (10 atoms, 81 k-points, bands at 3 k-points): 13 min on 16 vCPUs (AMD EPYC).", "Our DFT code, r²SCAN DFPT Γ-point phonons, permittivity and Born charges with their ground state (10 atoms, 81 k-points, further k-points of its own for the field's response): 57 s on 16 vCPUs (AMD EPYC).", "pydefect, finite-size charge corrections, 14 runs: 2 to 4 s each on 4 vCPUs (AMD EPYC), summing to 45 s.", "Its runs, timed or not, include those on the perfect crystal, and any on an element, but not those behind its hull of competing phases."]}}